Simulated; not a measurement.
{"formula": "C15H11AgCl3N5O3", "space_group": "P-1", "property": "electric field gradients and quadrupole couplings", "method": {"name": "r²SCAN+rVV10", "program": "dft", "known_error": "In our tests on 74 crystals, 83 quadrupole couplings of various elements lay typically 10% from the measured ones, and within 25% four times in five, though small ones can be far off."}, "notes": ["The gradients are for atoms at rest. Vzz is the tensor's principal value of largest size. A coupling is the size of eQVzz/h, for the isotope's tabulated quadrupole moment Q (Stone, IAEA, INDC(NDS)-0833, 2021). A site's number counts its element's sites in the structure's order.", "Our tests had no ²H, and no ¹⁴N in a molecule. Where water or a CH₃, NH₃ or NH₄ group turns, a measured coupling is an average, and can be far smaller.", "The remaining notes are on the crystal's structure and ground state.", "r²SCAN+rVV10 puts Cu's and Ag's filled d levels too high, so such a compound's gap is typically 0.6 to 1.1 eV too narrow, and can close."], "caution": "Some of these results are doubtful; see the notes after them.", "structure": {"cell": {"a": 8.099, "b": 9.499, "c": 12.378, "alpha": 79.38, "beta": 83.81, "gamma": 64.53}, "sites": [["Ag", "2i", 0.0816, 0.2972, 0.4549], ["C", "2i", 0.1177, 0.7642, 0.3223], ["C", "2i", 0.1592, 0.2279, 0.0136], ["C", "2i", 0.2173, 0.739, 0.2236], ["C", "2i", 0.2242, 0.4836, 0.2621], ["C", "2i", 0.2783, 0.5916, 0.1925], ["C", "2i", 0.3495, 0.9404, 0.4392], ["C", "2i", 0.3623, 0.6525, 0.996], ["C", "2i", 0.3692, 0.1743, 0.6578], ["C", "2i", 0.3916, 0.5457, 0.0938], ["C", "2i", 0.3843, 0.0207, 0.6878], ["C", "2i", 0.422, 0.623, 0.5612], ["C", "2i", 0.4207, 0.4781, 0.6036], ["C", "2i", 0.4696, 0.6072, 0.903], ["C", "2i", 0.4955, 0.8027, 0.4118], ["C", "2i", 0.5003, 0.6472, 0.4569], ["O", "2i", 0.0397, 0.6861, 0.7437], ["O", "2i", 0.0428, 0.8833, 0.6238], ["O", "2i", 0.0743, 0.8771, 0.7974], ["N", "2i", 0.0526, 0.8153, 0.7224], ["N", "2i", 0.0776, 0.6538, 0.3872], ["N", "2i", 0.1282, 0.5136, 0.3552], ["N", "2i", 0.3411, 0.0844, 0.4057], ["N", "2i", 0.4765, 0.1051, 0.3438], ["H", "2i", 0.0351, 0.2782, 0.0636], ["H", "2i", 0.0667, 0.877, 0.3515], ["H", "2i", 0.2473, 0.8329, 0.1747], ["H", "2i", 0.2342, 0.9351, 0.4902], ["H", "2i", 0.2526, 0.7699, 0.992], ["H", "2i", 0.2582, 0.3679, 0.2419], ["H", "2i", 0.2522, 0.2722, 0.6859], ["H", "2i", 0.2786, -0.0046, 0.7375], ["H", "2i", 0.3667, 0.7175, 0.61], ["H", "2i", 0.3616, 0.4619, 0.6853], ["H", "2i", 0.4438, 0.69, 0.8269], ["Cl", "2i", 0.1358, 0.0949, 0.9398], ["Cl", "2i", 0.189, 0.3821, 0.9212], ["Cl", "2i", 0.3423, 0.1259, 0.1047]], "relaxed_in": "r²SCAN+rVV10", "starting_structure": "a measured one from the Crystallography Open Database"}, "values": {"sites": {"Ag": {"Vzz_1e21_V_per_m2": 13.3, "asymmetry": 0.54}, "C1": {"Vzz_1e21_V_per_m2": 3.44, "asymmetry": 0.78}, "C2": {"Vzz_1e21_V_per_m2": -4.35, "asymmetry": 0.02}, "C3": {"Vzz_1e21_V_per_m2": 3.54, "asymmetry": 0.03}, "C4": {"Vzz_1e21_V_per_m2": 3.28, "asymmetry": 0.66}, "C5": {"Vzz_1e21_V_per_m2": 3.58, "asymmetry": 0.17}, "C6": {"Vzz_1e21_V_per_m2": 3.25, "asymmetry": 0.65}, "C7": {"Vzz_1e21_V_per_m2": 3.08, "asymmetry": 0.12}, "C8": {"Vzz_1e21_V_per_m2": 3.59, "asymmetry": 0.06}, "C9": {"Vzz_1e21_V_per_m2": 2.46, "asymmetry": 0.56}, "C10": {"Vzz_1e21_V_per_m2": 3.28, "asymmetry": 0.59}, "C11": {"Vzz_1e21_V_per_m2": 3.13, "asymmetry": 0.15}, "C12": {"Vzz_1e21_V_per_m2": 2.98, "asymmetry": 0.13}, "C13": {"Vzz_1e21_V_per_m2": 3.05, "asymmetry": 0.15}, "C14": {"Vzz_1e21_V_per_m2": 3.47, "asymmetry": 0.21}, "C15": {"Vzz_1e21_V_per_m2": 2.44, "asymmetry": 0.56}, "O1": {"Vzz_1e21_V_per_m2": 21.2, "asymmetry": 0.83, "isotope": "17O", "quadrupole_coupling_size_MHz": 13.1, "highest_NQR_line_MHz": 3.57}, "O2": {"Vzz_1e21_V_per_m2": 21.7, "asymmetry": 0.74, "isotope": "17O", "quadrupole_coupling_size_MHz": 13.4, "highest_NQR_line_MHz": 3.71}, "O3": {"Vzz_1e21_V_per_m2": 21.6, "asymmetry": 0.9, "isotope": "17O", "quadrupole_coupling_size_MHz": 13.4, "highest_NQR_line_MHz": 3.59}, "N1": {"Vzz_1e21_V_per_m2": -0.28, "asymmetry": 0.88, "isotope": "14N", "quadrupole_coupling_size_MHz": 0.14, "highest_NQR_line_MHz": 0.136}, "N2": {"Vzz_1e21_V_per_m2": -8.27, "asymmetry": 0.25, "isotope": "14N", "quadrupole_coupling_size_MHz": 4.09, "highest_NQR_line_MHz": 3.32}, "N3": {"Vzz_1e21_V_per_m2": -9.45, "asymmetry": 0.13, "isotope": "14N", "quadrupole_coupling_size_MHz": 4.67, "highest_NQR_line_MHz": 3.66}, "N4": {"Vzz_1e21_V_per_m2": -8.9, "asymmetry": 0.07, "isotope": "14N", "quadrupole_coupling_size_MHz": 4.4, "highest_NQR_line_MHz": 3.37}, "N5": {"Vzz_1e21_V_per_m2": -10.9, "asymmetry": 0.04, "isotope": "14N", "quadrupole_coupling_size_MHz": 5.41, "highest_NQR_line_MHz": 4.12}, "H1": {"Vzz_1e21_V_per_m2": 2.54, "asymmetry": 0.01, "isotope": "2H", "quadrupole_coupling_size_MHz": 0.176, "highest_NQR_line_MHz": 0.132}, "H2": {"Vzz_1e21_V_per_m2": 2.58, "asymmetry": 0.08, "isotope": "2H", "quadrupole_coupling_size_MHz": 0.178, "highest_NQR_line_MHz": 0.137}, "H3": {"Vzz_1e21_V_per_m2": 2.8, "asymmetry": 0.05, "isotope": "2H", "quadrupole_coupling_size_MHz": 0.193, "highest_NQR_line_MHz": 0.147}, "H4": {"Vzz_1e21_V_per_m2": 2.68, "asymmetry": 0.08, "isotope": "2H", "quadrupole_coupling_size_MHz": 0.185, "highest_NQR_line_MHz": 0.142}, "H5": {"Vzz_1e21_V_per_m2": 2.85, "asymmetry": 0.07, "isotope": "2H", "quadrupole_coupling_size_MHz": 0.197, "highest_NQR_line_MHz": 0.151}, "H6": {"Vzz_1e21_V_per_m2": 2.74, "asymmetry": 0.1, "isotope": "2H", "quadrupole_coupling_size_MHz": 0.189, "highest_NQR_line_MHz": 0.146}, "H7": {"Vzz_1e21_V_per_m2": 2.83, "asymmetry": 0.05, "isotope": "2H", "quadrupole_coupling_size_MHz": 0.196, "highest_NQR_line_MHz": 0.149}, "H8": {"Vzz_1e21_V_per_m2": 2.68, "asymmetry": 0.08, "isotope": "2H", "quadrupole_coupling_size_MHz": 0.185, "highest_NQR_line_MHz": 0.142}, "H9": {"Vzz_1e21_V_per_m2": 2.88, "asymmetry": 0.09, "isotope": "2H", "quadrupole_coupling_size_MHz": 0.199, "highest_NQR_line_MHz": 0.153}, "H10": {"Vzz_1e21_V_per_m2": 2.84, "asymmetry": 0.07, "isotope": "2H", "quadrupole_coupling_size_MHz": 0.196, "highest_NQR_line_MHz": 0.151}, "H11": {"Vzz_1e21_V_per_m2": 2.83, "asymmetry": 0.07, "isotope": "2H", "quadrupole_coupling_size_MHz": 0.195, "highest_NQR_line_MHz": 0.15}, "Cl1": {"Vzz_1e21_V_per_m2": 37.9, "asymmetry": 0.02, "Vzz_axis": "towards a neighbouring C", "isotope": "35Cl", "quadrupole_coupling_size_MHz": 74.8, "highest_NQR_line_MHz": 37.4}, "Cl2": {"Vzz_1e21_V_per_m2": 38.2, "asymmetry": 0.02, "Vzz_axis": "towards a neighbouring C", "isotope": "35Cl", "quadrupole_coupling_size_MHz": 75.5, "highest_NQR_line_MHz": 37.7}, "Cl3": {"Vzz_1e21_V_per_m2": 38.0, "asymmetry": 0.04, "Vzz_axis": "towards a neighbouring C", "isotope": "35Cl", "quadrupole_coupling_size_MHz": 75.1, "highest_NQR_line_MHz": 37.6}}}, "ground_state": {"method": "r²SCAN+rVV10", "program": "dft", "energy_above_hull_meV_per_atom": 462, "magnetic_order": "none"}, "notes_on_the_results": {"notes": ["By Löwdin's projections, Cl1's p orbital along the axis of Vzz holds 1.24 electrons, and the two across it 1.94 each on average; Cl2's p orbital along the axis of Vzz holds 1.23 electrons, and the two across it 1.94 each on average; Cl3's p orbital along the axis of Vzz holds 1.24 electrons, and the two across it 1.94 each on average. These counts move charge from anions to cations, so they compare only between sites with like neighbours, and to about 0.03 electron. In our tests such counts followed large changes of a gradient, but not always those of about 10%.", "Where the asymmetry is near 1, Vzz's sign and axis say little."]}, "run_times": {"this_property": ["r²SCAN+rVV10 single point with electric field gradients (76 atoms, 60 k-points): 48 s on 16 vCPUs (AMD EPYC).", "r²SCAN+rVV10 single point (76 atoms, 60 k-points): 64 s on 16 vCPUs (AMD EPYC).", "Together these used 30 vCPU-minutes."]}}